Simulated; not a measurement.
{"step": "TaI5* → TaI4* + I*", "covered_by": "Ta*, 27 in the cell, or 17.7 a nm²", "face": "TaSi₂(10-12)", "about": "Part of a network of reactions for the thermal atomic layer deposition of TaSi2 on itself. The slab was cut from the crystal at rev-vdW-DF2's lattice (a = 4.800, c = 6.586 Å), and is 7.6 Å thick, with its lowest 52% of atoms held and Si outermost. In rev-vdW-DF2 it had the lowest surface energy of 24 endings of 6 low-index faces that aren't polar, each in its smallest cell, at chemical potentials midway between those of the film's equilibria with its two neighbouring solids. In rev-vdW-DF2's tests of this slab with Cl, CO and an adatom, a finer k-mesh than the energies' moved an energy of adsorption by up to 0.009 eV (0.6%), a wider cell (where the site was the same) by 0.01 eV (0.7%), and more held layers by 0.06 eV (3.8%), where the percentages are of those energies' mean size.", "method": "Plane-wave PAW DFT in our DFT code. rev-vdW-DF2 made the structures and vibrations, from starts that learned potentials proposed, and r²SCAN+rVV10, optB88-vdW and RPBE are single points on those structures. optB88-vdW is close kin to rev-vdW-DF2, so their agreement shows little. RPBE has no dispersion, so it binds large fragments too weakly, to the slab and to each other. A star marks what is adsorbed. Energies are electronic, with no zero-point energy unless they say so. PET-MAD ran with D3 dispersion. The slab is Ta27Si60, with its lowest 45 atoms held, in a cell of 1.53 nm² by 27.5 Å, with a dipole correction. Its k-mesh is 2×2 shifted for structures and 3×3 shifted for energies, which are extrapolated from a Gaussian smearing of 0.2 eV. Each energy had a search for lower electronic states. rev-vdW-DF2's also tested for a magnet, and the other methods have spin only where it found one. In a bond or a structure the slab's atoms are marked (s) and the layer's (l), and z is from the slab's highest atom under the layer alone. Atoms count as bonded within 1.22 times the sum of their covalent radii plus 0.1 Å, and hollows of different stacking aren't told apart. Wavenumbers are with the slab held still, so by the reduced mass the stretch of a bond to one of its atoms is too low, by up to about half where that atom is much the lighter. The layer is held still too, so the stretch of a heavy atom's bond to one of its light atoms can be several times too low. The layer serves as the surface. Its atoms stay near their places in the lowest arrangement found in which all touch the slab, and none of the slab's moves by over about 1.8 Å. Each energy is taken against that layer alone. Whatever the equation names is added to the whole layer. Whether such a layer would form, or last at a process's temperature, isn't tested here. Each reactant and product is at its lowest found, in a cell of its own with the whole layer.", "the_layer_alone_in_rev-vdW-DF2": {"copies_by_their_bonds": {"Ta to 1 Si": 9, "Ta to 3 Si and 1 Ta": 4, "Ta to 3 Si and 2 Ta": 3, "Ta to 2 Si and 1 Ta": 3, "Ta to 4 Si and 3 Ta": 3, "Ta to 5 Si and 2 Ta": 3, "Ta to 2 Si": 2}, "contacts_of_bonding_length_between_copies": {"Ta–Ta": 88}, "it_rebuilds_the_face": "It moves atoms of the slab by up to about 1.7 Å."}, "search": "The learned potential PET-MAD began 18 scans and 40 guesses with the bonds half made, and refined the lowest. DFT tried 3 of its lowest paths, and a lower one may exist. Moves between sites are taken to be faster than the step.", "known_errors": ["Against 15 barriers of small molecules on Ru, Rh, Ir and NiAl, derived from measurements (three are those of functionals that match molecular beams, one of them RPBE), the mean absolute error was 0.41 eV (46% of the mean size) in rev-vdW-DF2, 0.50 (55%) in r²SCAN+rVV10, 0.35 (39%) in optB88-vdW and 0.16 (18%) in RPBE. On average rev-vdW-DF2 put the 7 from the gas 0.56 eV (77%) too low, the 5 splittings on the surface 0.29 eV (31%) too low and the 3 recombinations 0.28 eV (22%) too high. In rev-vdW-DF2, 29 differences between them of over 0.2 eV (0.87 on average) were 58% off, and 86% had the right sign. So rev-vdW-DF2 missed our pass mark (0.2 eV and 25%, with differences under 50% off and 85% right in sign). RPBE met it. Trends between faces are barely tested. No measured case had a halogen, a precursor or a large ligand, or was on Mo or a silicide.", "In all 26 whole reactions that were checked against tabulated enthalpies (of metal halides, carbonyls and RuO₄), all four methods put the way from the gaseous precursor to the film too far uphill, by a mean 1.6 to 1.9 eV a molecule (47% to 57% of the mean size). Their spread doesn't show this error, and how it's shared among the steps is unknown.", "That check is of clean faces. Among spectators only two values were checked, water's binding among O on Ru and CO's barrier to burning among O on Rh (with 0.44 of a layer, against the measured 0.5), and the mean absolute error was 0.18 eV (20% of the mean size) in rev-vdW-DF2, 0.33 (37%) in r²SCAN+rVV10, 0.18 (21%) in optB88-vdW and 0.27 (30%) in RPBE. These are too few for a pass.", "A lower arrangement may exist. A fragment that is no step's reactant has seldom had such a start.", "Of 161 random states and tops on covered faces, a search twice as long from another seed found one lower by over 0.1 eV for 29 (18%), by 1.12 eV at most, and only a higher one for 25. It found one for 1 of the 2 that had none.", "In 14 random cases with no spin in the narrower cells, VASP's r²SCAN+rVV10 gave the saddles' heights over their two ends within 0.008 eV of this program's on average (1.0% of their mean size), and 0.04 eV at worst."], "outcome": "On the lowest proposed path DFT couldn't converge this step's saddle, so the barrier is only an estimate, which may be too high or too low. The top is no stationary point: DFT relaxed it with its reacting coordinates held where PET-MAD's path was highest, and with springs on any other bond within the adsorbate that was about to part. ", "top_above_the_free_molecule_eV": {"clean": {"rev-vdW-DF2": -2.68, "r²SCAN+rVV10": -2.73, "optB88-vdW": -2.49, "RPBE": -0.68}}, "in_rev-vdW-DF2": {"apart": {"I*": "I to 4 Ta"}, "at_the_top": {"bonds_to_the_slab_Å": {"Ta1–Ta(l)": [2.77, 2.8, 3.17, 3.34, 3.45], "I2–Ta(l)": [2.86, 2.93, 2.96], "I3–Ta(l)": [2.83, 2.89], "I4–Ta(l)": [2.76], "I5–Ta(l)": [2.83, 3.06]}, "own_bonds_Å": {"Ta1–I2": 3.3, "Ta1–I3": 3.11, "Ta1–I4": 2.89, "Ta1–I5": 2.88, "Ta1–I6": 2.81}, "bader_charge_e": -1.58, "bader_charges_e": {"Ta1": 0.84, "I2": -0.49, "I3": -0.48, "I4": -0.46, "I5": -0.48, "I6": -0.51}, "work_function_eV": {"the_layer_alone": 4.36, "with_it": 4.6}, "wavenumbers_cm-1": "25 35 36 41 51 56 64 74 86 87 98 104 111 122 125 133 139 159", "structure_Å": "Ta1 0.00 0.00 3.92; I2 2.59 2.05 3.92; I3 1.83 -2.50 3.62; I4 -2.00 -1.92 4.74; I5 -1.30 2.40 4.84; I6 0.96 -0.25 6.55; Ta(l) 2.13 -0.12 2.12; Ta(l) -0.45 -0.12 1.18; Ta(l) 0.25 2.66 2.21; Ta(l) -2.37 1.72 2.31; Ta(l) -2.80 -1.10 2.23; Ta(l) 2.76 3.47 1.36; Ta(l) 1.78 -3.05 0.79"}}, "notes": ["TaI5* has no energy on this layer, as no state was found in which both stay whole.", "On the clean face, the saddle's mode hardly changes the reacting Ta–I distance, so it's mainly another motion, such as a turn, a slide or an approach to the slab."], "doubts": ["Some of these results are doubtful; see the notes after them."], "notes_on_the_results": {"doubts": ["I* moves distant atoms of the slab or the layer by up to 0.63 Å, so its energy may include a change of the face itself.", "I* on the clean face moves an atom of the slab by 1.39 Å, so it doesn't simply lie on the face as that was cut.", "The top moves an atom of the slab or the layer by 1.1 Å, so it doesn't simply lie on the face as that was cut."]}, "run_times": ["a search for a fragment's layers with the learned potential PET-MAD (117 atoms): 2,686 s on 16 vCPUs (AMD EPYC).", "anneals by molecular dynamics, and relaxations with a learned potential, and not DFT (114 atoms): 105 s on one shared H100.", "relaxations with a learned potential, and not DFT (114 atoms): 2 s on one shared H100.", "rev-vdW-DF2 relaxation of a slab in our DFT code, 5 runs (114 atoms): 230 to 604 s each on 16 vCPUs (AMD EPYC, Intel Xeon).", "rev-vdW-DF2 single point on a slab in our DFT code, with a search for lower electronic states, 2 runs (114 atoms): 65 to 702 s each on 16 vCPUs (AMD EPYC).", "a search for a fragment's poses with the learned potential PET-MAD (120 atoms): 3,090 s on 16 vCPUs (Intel Xeon).", "a search for a step's saddles with the learned potential PET-MAD (120 atoms): 2,256 s on 16 vCPUs (AMD EPYC).", "rev-vdW-DF2 search for a saddle and its ends in our DFT code, with the learned potential PET-MAD choosing the steps (120 atoms): 6,468 s on 16 vCPUs (AMD EPYC).", "a run of our DFT code that needed more memory, 2 runs (114 to 120 atoms): 266 to 298 s each on 16 vCPUs (AMD EPYC).", "rev-vdW-DF2 single point on a slab in our DFT code, with a search for lower electronic states, 2 runs (114 to 120 atoms): 350 to 493 s each on 32 vCPUs (AMD EPYC).", "r²SCAN+rVV10 single point on a slab in our DFT code, with a search for lower electronic states, 2 runs (114 to 120 atoms): 416 to 786 s each on 16 vCPUs (AMD EPYC, Intel Xeon).", "optB88-vdW single point on a slab in our DFT code, with a search for lower electronic states, 2 runs (114 to 120 atoms): 152 to 466 s each on 16 vCPUs (AMD EPYC, Intel Xeon).", "RPBE single point on a slab in our DFT code, with a search for lower electronic states, 2 runs (114 to 120 atoms): 189 to 341 s each on 16 vCPUs (AMD EPYC, Intel Xeon).", "rev-vdW-DF2 force constants of an adsorbate by finite differences in our DFT code (120 atoms): 2,287 s on 16 vCPUs (Intel Xeon)."]}